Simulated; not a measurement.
{"formula": "Li3Pu3TaS8", "space_group": "R-3m", "property": "relaxed structure and formation energy", "method": {"name": "r²SCAN", "program": "dft", "known_error": "On compounds of Pa to Cm in our tests, with or without rVV10, it missed over 50 measured formation enthalpies by 0.07 to 0.08 eV per atom and 147 volumes by 2.2% on average."}, "notes": ["A learned potential took the relaxation's first steps, and DFT finished it. No distortion of lower symmetry was looked for, except any that an order of spins or orbitals brings, so the crystal may be unstable against one.", "The values with spin–orbit coupling rest on a further run, with no atom moved and the spins started along c. All the others leave it out. With Pa to Cm we haven't tested the coupling's effect on the formation energy against measurement, and it can differ much between functionals and between programs.", "The hull is built from a list of measured and predicted phases of these elements, in the same method. Most of those were relaxed by a learned potential and then loosely by DFT, which in a few left the potential's cell as it was.", "In our tests the cohesive energies of 22 transition metals missed by 0.4 eV per atom on average, and a compound carries its elements' errors in proportion.", "In our tests the cohesive energies of Th to Cm missed by up to 1 eV per atom.", "The density takes Pu's mass number as 244.", "The states at the Fermi level are averaged over about 0.1 eV.", "A label such as S1 counts that element's sites, in the structure's order.", "Our list of phases has no other structure of this formula, so none was compared.", "A partly filled 5f shell has several states in r²SCAN, and a calculation can end in one that is up to 0.1 eV per atom above the lowest, with another gap and another ranking of the magnetic orders.", "The moments on plutonium are the spins alone, without the orbital moment, which opposes the spin and is usually as large or larger. The real moments on plutonium, and their order, may be quite different, or they may vanish. With five 5f electrons plutonium's real moment is about 1 μB at most, and with six it is zero, so a larger spin here doesn't mean a larger real moment.", "Plutonium has no stable isotope, so this crystal is radioactive.", "r²SCAN puts the filled 5f levels of plutonium too high and the empty ones too low, which can close a gap, and then makes its magnetic order unreliable.", "r²SCAN can give a metal moments that are too large, or that the real one lacks, and can choose the wrong order."], "caution": "Some of these results are doubtful; see the notes after them.", "structure": {"cell": {"a": 7.865, "c": 18.339}, "sites": [["Li", "9d", 0.5, 0, 0.5], ["Pu", "9e", 0.5, 0, 0], ["Ta", "3a", 0, 0, 0], ["S", "6c", 0, 0, 0.2467], ["S", "18h", 0.1495, 0.8505, 0.0787]], "relaxed_in": "r²SCAN", "before_relaxation": {"source": "a calculated one from the Alexandria database", "space_group": "R-3m", "cell": {"a": 7.738, "c": 18.412}, "sites": [["Li", "9d", 0.5, 0, 0.5], ["Pu", "9e", 0.5, 0, 0], ["Ta", "3a", 0, 0, 0], ["S", "6c", 0, 0, 0.248], ["S", "18h", 0.1523, 0.8477, 0.0795]]}}, "values": {"formation_energy_eV_per_atom": -1.737, "energy_above_hull_meV_per_atom": 62, "cohesive_energy_eV_per_atom": 4.81, "band_gap_eV": 0.0, "states_at_fermi_level_per_eV_per_atom": 0.48, "unenhanced_sommerfeld_coefficient_mJ_per_K2_per_mol_of_atoms": 1.13, "density_g_per_cm3": 6.04, "volume_Å3_per_atom": 21.83, "magnetic_order": "ferromagnetic", "kind_of_order_is_decided_in_this_method": false, "net_moment_μB_per_formula_unit": 16.0, "formation_energy_with_spin_orbit_eV_per_atom": -1.719, "band_gap_with_spin_orbit_eV": 0.0, "states_at_fermi_level_with_spin_orbit_per_eV_per_atom": 0.35, "dimensions_of_bonding": 3, "is_polar": false, "nearest_neighbours_Å": {"Ta–S": 2.5, "Li–S": 2.7, "Pu–S": 2.77}, "neighbours": {"Li": "6 S at 2.70 Å [LiS₆ octahedron, angles 82 to 98°]", "Pu": "6 S (2 at 2.77 and 4 at 2.80 Å) [PuS₆ octahedron, angles 78 to 102°]", "Ta": "6 S at 2.50 Å [TaS₆ octahedron]", "S1": "3 Li at 2.70 Å and 3 Pu at 2.77 Å", "S2": "1 Ta at 2.50 Å, 2 Li at 2.70 Å and 2 Pu at 2.80 Å"}, "shortest_distances_of_other_pairs_Å": {"Li–Pu": 3.81, "Li–Ta": 3.81, "Li–Li": 3.93, "Pu–Pu": 3.93, "Pu–Ta": 3.93}, "lowest_mixture_of_other_formulas": [{"formula": "Pu2S3", "space_group": "Pnma", "share_of_atoms": 0.5, "formation_energy_eV_per_atom": -2.167, "structure_is_by_analogy": true}, {"formula": "Li3TaS4", "space_group": "I-43m", "share_of_atoms": 0.213, "formation_energy_eV_per_atom": -1.388, "structure_is_by_analogy": true}, {"formula": "Li2Ta3S6", "space_group": "P6_322", "share_of_atoms": 0.147, "formation_energy_eV_per_atom": -1.421, "structure_is_from": "the Materials Project"}, {"formula": "Li2S", "space_group": "Fm-3m", "share_of_atoms": 0.14, "formation_energy_eV_per_atom": -1.511, "structure_is_from": "the Materials Project"}], "energy_above_that_mixture_meV_per_atom": 62}, "notes_on_the_results": {"notes": ["Through its 6 S, Li shares edges with 4 Li, 4 Pu and 2 Ta, and corners with 6 Pu. Through its 6 S, Pu shares edges with 4 Li, 4 Pu and 2 Ta, and corners with 6 Li. Through its 6 S, Ta shares edges with 6 Li and 6 Pu.", "The formation energy is relative to bcc Li, distorted δ-Pu (not its usual form, antiferromagnetic in r²SCAN, unlike the real metal), bcc Ta and orthorhombic S₈.", "The magnetic order is undecided, since the lowest states are too close to rank with confidence.", "The Ta ions lie on a symmetry axis and, by a rough count from the net moment, may have their d level partly filled. Uniform strains that split it led to no clearly lower state, but no run started from a Jahn–Teller distortion that alternates from ion to ion. So r²SCAN could have missed a gap that needs such a distortion, or an order of the orbitals or charges."]}, "run_times": {"relaxation_and_ground_state": ["The learned potential PET-OMat, first guess at the structure, which DFT may not use (15 atoms): 8 s on 4 vCPUs (AMD EPYC).", "r²SCAN single point, 4 runs (15 atoms, spin-polarised): from 64 s (3×3×3 k-mesh) to 2.0 min (5×5×5 k-mesh, light settings) on 4 vCPUs (Intel Xeon), summing to 5.9 min.", "r²SCAN single point, 19 runs (spin-polarised): from 16 s (15 atoms, 196 k-points, light settings) to 31 min (60 atoms, 100 k-points) on 16 vCPUs, summing to 61 min.", "r²SCAN relaxation, 2 runs (spin-polarised): 3.5 min (15 atoms, 5×5×5 k-mesh, 7 steps) and 54 min (60 atoms, 36 k-points, 8 steps) on 16 vCPUs (Intel Xeon).", "r²SCAN single point with band energies, 2 runs (15 atoms, 400 k-points, spin-polarised): 27 s (bands at 18 k-points) and 98 s (bands at 101 k-points) on 16 vCPUs.", "r²SCAN single point with density of states (15 atoms, 4×4×4 k-mesh, 8×8×8 k-mesh for the density of states, spin-polarised): 17 s on 16 vCPUs (AMD EPYC).", "r²SCAN+SOC single point with density of states (15 atoms, 4×4×4 k-mesh, 8×8×8 k-mesh for the density of states): 1.8 min on 16 vCPUs (AMD EPYC).", "Together these used 33 vCPU-hours."]}}